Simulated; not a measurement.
{"formula": "Sr2CrTaO6", "space_group": "I4/m", "property": "Bader charges", "method": {"name": "r²SCAN+U (U = 1 eV on Cr), with Bader's analysis of the density", "program": "our DFT code", "known_error": "In our tests on over 100 crystals, our DFT code's and VASP's mean charges of an element differed by 0.01 e in the median, and by about 0.3 e at most, in perchlorates, where our DFT code's match a calculation with all the electrons."}, "notes": ["A Bader charge is not an oxidation state: in a salt it's usually smaller, and in an alloy it also counts how the atoms share the space.", "Our own script averages the atoms' charges, and gives any maximum of the density on a bond between two like atoms of a non-metal or metalloid to those atoms.", "The values leave out spin–orbit coupling.", "The remaining notes are on the crystal's structure and ground state.", "In our tests on oxides, the gap in r²SCAN with a U missed measured ones by 0.5 eV on average, and was about as often too wide as too narrow.", "r²SCAN+U can choose the wrong magnetic order, or give one to a crystal that really has none."], "structure": {"cell": {"a": 5.565, "c": 7.92}, "sites": [["Sr", "4d", 0, 0.5, 0.25], ["Cr", "2a", 0, 0, 0], ["Ta", "2b", 0, 0, 0.5], ["O", "4e", 0, 0, 0.2502], ["O", "8h", 0.223, 0.2774, 0]], "relaxed_in": "r²SCAN+U (U = 1 eV on Cr)", "starting_structure": "a calculated one from the Alexandria database"}, "values": {"mean_charges_e": {"Sr": 1.63, "Cr": 1.91, "Ta": 2.96, "O": -1.36}, "mean_basin_volumes_Å3": {"Sr": 15.6, "Cr": 7.4, "Ta": 8.7, "O": 12.5}}, "ground_state": {"method": "r²SCAN+U", "program": "our DFT code", "energy_above_hull_meV_per_atom": 0, "magnetic_order": "antiferromagnetic"}, "notes_on_the_results": {"notes": ["The remaining notes are on the crystal's structure and ground state.", "The crystal's relaxation began in space group P2_1/c with 20 atoms in the primitive cell, and ended within 0.03 Å of the higher symmetry of space group I4/m."]}, "run_times": {"this_property": ["Our DFT code, r²SCAN+U single point with Bader charges (40 atoms, 96 k-points, spin-polarised): 90 s on 16 vCPUs (AMD EPYC)."]}}